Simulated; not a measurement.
{"formula": "Ba3Ni2O6", "space_group": "I4/mmm", "property": "relaxed structure and formation energy", "method": {"name": "r²SCAN+U (U = 2.4 eV on Ni)", "program": "dft", "known_error": "On oxides and halides with a U in our tests, it missed measured formation enthalpies by 0.03 eV per atom and volumes by 1% on average. Its competing phases and elements may have used any of our builds. Put on one zero, their energies agreed within 0.13 meV per atom in nine of ten, but about one magnetic run in fifty ended in another state."}, "notes": ["A learned potential took the relaxation's first steps, and DFT finished it. No distortion of lower symmetry was looked for, except any that an order of spins or orbitals brings, so the crystal may be unstable against one.", "The hull is built from a list of measured and predicted phases of these elements, in the same method. Most of those were relaxed by a learned potential and then loosely by DFT, which in a few left the potential's cell as it was.", "The energies of the metals with a U, and of O₂, F₂ and Cl₂, each have a shift that is fitted to measured formation enthalpies.", "The states at the Fermi level are averaged over about 0.1 eV.", "A label such as Ba1 counts that element's sites, in the structure's order.", "The formation energy is relative to bcc Ba, Ni's fitted energy and O₂'s fitted energy.", "Our list of phases has no other structure of this formula, so none was compared.", "r²SCAN+U can choose the wrong magnetic order, or give one to a crystal that really has none."], "caution": "Some of these results are doubtful; see the notes after them.", "values": {"formation_energy_eV_per_atom": -2.045, "energy_above_hull_meV_per_atom": 64, "band_gap_eV": 0.0, "states_at_fermi_level_per_eV_per_atom": 0.44, "unenhanced_sommerfeld_coefficient_mJ_per_K2_per_mol_of_atoms": 1.03, "density_g_per_cm3": 6.22, "volume_Å3_per_atom": 15.18, "magnetic_order": "antiferromagnetic", "kind_of_order_is_decided_in_this_method": false, "net_moment_μB_per_formula_unit": 0.0, "dimensions_of_bonding": 3, "is_polar": false, "nearest_neighbours_Å": {"Ni–O": 1.92, "Ba–O": 2.71}, "neighbours": {"Ba1": "8 O at 2.73 Å [distorted BaO₈ cube]", "Ba2": "9 O (1 at 2.71, 4 at 2.80 and 4 at 2.81 Å)", "Ni": "5 O (1 at 1.92 and 4 at 2.00 Å) [NiO₅ square pyramid]", "O1": "1 Ni at 1.92 Å and 5 Ba (1 at 2.71 and 4 at 2.80 Å)", "O2": "2 Ni at 2.00 Å (161° apart) and 4 Ba (2 at 2.73 and 2 at 2.81 Å)"}, "shortest_distances_of_other_pairs_Å": {"Ba–Ni": 3.25, "Ba–Ba": 3.89, "Ni–Ni": 3.94}, "lowest_mixture_of_other_formulas": [{"formula": "Ba6Ni5O15", "space_group": "R32", "share_of_atoms": 0.591, "formation_energy_eV_per_atom": -1.977, "structure_is_from": "the Materials Project"}, {"formula": "BaO", "space_group": "Fm-3m", "share_of_atoms": 0.273, "formation_energy_eV_per_atom": -2.833, "structure_is_from": "the Materials Project"}, {"formula": "NiO", "space_group": "Fm-3m", "share_of_atoms": 0.136, "formation_energy_eV_per_atom": -1.234, "structure_is_from": "the Materials Project"}], "energy_above_that_mixture_meV_per_atom": 64}, "structure": {"cell": {"a": 3.942, "c": 21.496}, "sites": [["Ba", "2a", 0, 0, 0], ["Ba", "4e", 0, 0, 0.1811], ["Ni", "4e", 0, 0, 0.3967], ["O", "4e", 0, 0, 0.3073], ["O", "8g", 0, 0.5, 0.0881]], "relaxed_in": "r²SCAN+U (U = 2.4 eV on Ni)", "before_relaxation": {"source": "a calculated one from the Open Quantum Materials Database", "space_group": "I4/mmm", "cell": {"a": 3.963, "c": 21.575}, "sites": [["Ba", "2a", 0, 0, 0], ["Ba", "4e", 0, 0, 0.1815], ["Ni", "4e", 0, 0, 0.3959], ["O", "4e", 0, 0, 0.3057], ["O", "8g", 0, 0.5, 0.0875]]}}, "notes_on_the_results": {"notes": ["Through its 8 O, Ba1 shares faces with 2 Ba, edges with 4 Ba and 8 Ni, and corners with 8 Ba. Through its 9 O, Ba2 shares faces with 5 Ba and 4 Ni, edges with 4 Ba, and corners with 8 Ba and 1 Ni. Through its 5 O, Ni shares faces with 4 Ba, edges with 4 Ba, and corners with 1 Ba and 4 Ni (Ni–O–Ni 161°).", "The magnetic order is undecided, since the lowest states are too close to rank with confidence.", "Occupations of the d shells' natural orbitals, out of 1 for each spin, with U = 2.4 eV on Ni: Ni, majority 1.00, 0.98 × 2, 0.94, 0.86 and minority 1.00, 0.99 × 2, 0.24, 0.22.", "The electrons with a U may settle in several states, and this is the lowest that a search found in this cell.", "The crystal comes out as a metal with its U, which suits insulators: a U favours moments, and an order of charges or orbitals that would open a gap can be missed."]}, "run_times": {"relaxation_and_ground_state": ["The learned potential PET-OMat, first guess at the structure, which DFT may not use (11 atoms): 14 s on 4 vCPUs (AMD EPYC).", "r²SCAN+U single point, 20 runs: from 6 s (11 atoms, 100 k-points, spin-polarised, light settings) to 33 s (22 atoms, 50 k-points, spin-polarised, light settings) on 4 vCPUs, summing to 6.2 min.", "r²SCAN+U single point, 7 runs (spin-polarised): from 11 s (22 atoms, 100 k-points, light settings) to 60 s (44 atoms, 128 k-points, light settings) on 16 vCPUs (AMD EPYC), summing to 2.7 min.", "r²SCAN+U search for the lowest filling of the orbitals, 2 runs (spin-polarised, light settings): 29 s (22 atoms, 16 k-points) and 44 s (11 atoms, 25 k-points) on 4 vCPUs (Intel Xeon).", "r²SCAN+U relaxation (11 atoms, 256 k-points, spin-polarised, 6 steps): 22 s on 4 vCPUs (AMD EPYC 9R45).", "r²SCAN+U single point with band energies (22 atoms, 392 k-points, bands at 96 k-points, spin-polarised): 63 s on 16 vCPUs (Intel Xeon).", "Together these used 92 vCPU-minutes."]}}